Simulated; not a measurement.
{"formula": "BeGeP2", "space_group": "I-42d", "property": "self-trapping of a carrier as a small polaron", "of": {"carrier": "electron"}, "method": {"name": "r²SCAN supercell at one k-point, searched from several distortions in PBEsol, with the carrier's self-interaction avoided by taking its energy from an orbital of the distorted, neutral cell and its forces from a run with a twentieth of it", "program": "VASP 6.6.1, with our DFT code for the permittivities", "known_error": "In 34 cases in oxides and halides, of which only three were free holes, it agreed with measurement on whether a carrier traps itself."}, "notes": ["A starting distortion around a single atom was calculated for Ge and Be, and for no other element.", "The remaining notes are on the crystal's structure and ground state.", "The gap in r²SCAN is typically 20 to 30% too narrow, by our tests."], "structure": {"cell": {"a": 5.185, "c": 10.399}, "sites": [["Be", "4a", 0, 0, 0], ["Ge", "4b", 0, 0, 0.5], ["P", "8d", 0.2245, 0.25, 0.125]], "relaxed_in": "r²SCAN", "starting_structure": "a calculated one from the Materials Project"}, "values": {"trapping_energy_eV": 0.0}, "ground_state": {"method": "r²SCAN", "program": "our DFT code", "energy_above_hull_meV_per_atom": 0, "magnetic_order": "none"}, "notes_on_the_results": {"notes": ["The supercell has 48 atoms, and its images lie 9.7 Å apart. In that cell, at one mean-value k-point, away from Γ, VASP relaxed three starting distortions with PBEsol, in which none bound the electron, and then the likeliest of them with r²SCAN. In r²SCAN, at that k-point, the undistorted cell's lowest empty orbital is 43% on P, 43% on Ge and 14% on Be, counting only what lies within spheres about the atoms, which would miss much of it if it is s-like.", "No self-trapped electron was found. From the likeliest starting structure it spread too far to count as localised in both functionals, even when the forces that it exerts on the atoms were artificially increased. So the trapping energy is given as 0. A large polaron, wider than the cell, isn't ruled out."]}, "run_times": {"this_property": ["Our DFT code, r²SCAN single point (8 atoms, 75 k-points): 6 s on 4 vCPUs (AMD EPYC).", "Our DFT code, r²SCAN DFPT Γ-point phonons, permittivity and Born charges with their ground state (8 atoms, 147 k-points, further k-points of its own for the field's response): 70 s on 4 vCPUs (Intel Xeon Platinum 8488C)."]}}